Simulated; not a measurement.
{"material": "amorphous Ga₉₁Mg₉ oxide", "family": "amorphous oxide semiconductors", "design": {"base": "Ga", "second": "Mg", "second_percent": 9, "third": null, "third_percent": 0, "fourth": null, "fourth_percent": 0}, "nominal_atomic_percent": {"Ga": 37.07, "Mg": 3.67, "O": 59.27}, "method": "One cell of this glass, which learned potentials quenched from the melt and DFT then relaxed. One cell's values scatter about the glass's. Springs kept the hot anions from pairing. So fast a quench leaves more disorder than a real glass has, and the composition may really crystallise or unmix. VASP then calculated the cells in r²SCAN+rVV10 at one k-point, without spin. A cell counts as relaxed if no force is over 0.15 eV/Å. A learned potential proposes how the ions follow a strain or a field, and directions in which it slides are pinned. That can leave one cell's modulus a fifth too high. The moduli are Voigt's averages, an upper bound. Neighbours are counted within 1.32 times the cation's usual distance to its three nearest anions, and their means are over the cations. The mean bond length averages each kind of bond's median. The formation energy is from the elements' crystals and molecules, whose runs had their own cutoff and k-meshes, with no correction. The electrons' responses are plain r²SCAN's. The spectrum is of independent electrons on a finer mesh, with the empty bands raised by HSE06's shift. Tauc's line is fitted where α is 30,000 to 200,000 per cm, and no gap is given where it ends well below the cells' lowest transitions. The index is at 633 nm, from ε∞ in a finite field, with that spectrum's dispersion.", "check_against_measurements": {"summary": "Against measurements on dense films and bulk glasses of oxides and oxynitrides, this method's mean error, and its root-mean-square error in a change, were: density 1% low and 5% (45 cases); Young's modulus 18% low and 21% (29 cases); index 1% high and 3% (34 cases); dielectric constant κ 3% low and 37% (76 cases); Tauc gap 13% low and 23% (31 cases, and 1 with no value). Over amorphous materials of all sorts, they were 1% high and 2% for 50 bond lengths, and 1% high and 13% for 53 coordination numbers. No formation energy or thermal conductivity was compared.", "properties": {"density": {"bar": "met", "least_change_taken_as_resolved": "12%"}, "Young's modulus": {"bar": "missed, with an error in a change of 21% (23% among films), against a bar of 11% and 64% for predicting no change", "least_change_taken_as_resolved": "26%"}, "refractive index": {"bar": "missed, with an error in a change of 4.1% among films, against a bar of 3.5% and 19% for predicting no change", "least_change_taken_as_resolved": "7%"}, "dielectric constant κ": {"bar": "missed, with an error in a change of 37% (45% among films), against a bar of 15% and 90% for predicting no change", "least_change_taken_as_resolved": "57%"}, "mean bond length": {"bar": "missed, with an error in a change of 2.7% among films, against a bar of 2% and 22% for predicting no change", "least_change_taken_as_resolved": "4%"}, "mean coordination number": {"bar": "missed, with an error in a change of 13% (15% among films), against a bar of 10% and 69% for predicting no change", "least_change_taken_as_resolved": "17%"}}}, "atoms_in_the_cell": {"Ga": 38, "Mg": 3, "O": 60}, "density_g_per_cm3": 4.981, "youngs_modulus_gpa": 113.973, "mean_coordination": 4.634, "mean_bond_length_angstrom": 1.896, "formation_energy_ev_per_atom": -2.06, "bulk_modulus_gpa": 108.549, "shear_modulus_gpa": 43.009, "failures": [], "structure_from_the_learned_potential": {"cubic_cell_side_angstrom": 10.717, "positions_angstrom": {"Ga": [[9.768, 7.701, 9.639], [4.533, 2.843, 10.518], [9.889, 3.611, 5.477], [8.269, 8.73, 6.749], [3.693, 7.859, 3.245], [9.891, 2.965, 1.802], [2.231, 8.095, 0.422], [0.147, 6.565, 6.972], [5.782, 0.23, 1.453], [6.446, 7.808, 8.632], [9.989, 7.726, 1.73], [5.676, 5.399, 6.949], [4.28, 0.636, 4.389], [7.761, 2.895, 7.713], [5.013, 2.081, 6.888], [1.918, 10.293, 3.258], [1.623, 2.94, 10.413], [2.818, 0.332, 0.299], [7.691, 2.248, 0.153], [6.492, 4.473, 1.641], [2.574, 8.053, 8.242], [5.752, 0.227, 9.304], [1.045, 5.441, 3.777], [4.38, 5.88, 10.133], [5.111, 9.347, 6.518], [4.164, 3.949, 4.265], [0.764, 10.423, 9.071], [0.326, 9.811, 6.155], [8.751, 10.303, 0.335], [9.167, 6.615, 4.483], [6.581, 6.447, 3.748], [9.792, 0.106, 3.113], [2.788, 4.444, 8.105], [8.115, 0.755, 5.64], [3.166, 6.603, 5.823], [1.532, 2.146, 7.129], [1.323, 2.527, 3.782], [6.93, 7.695, 0.878]], "Mg": [[9.975, 4.2, 9.108], [6.907, 3.538, 4.728], [6.88, 9.316, 3.77]], "O": [[6.484, 6.299, 1.91], [8.511, 2.482, 4.945], [7.447, 0.48, 9.942], [0.49, 7.508, 0.34], [6.476, 6.993, 7.01], [1.151, 0.339, 7.344], [3.109, 2.126, 0.786], [2.665, 1.229, 3.713], [5.522, 10.716, 3.213], [1.099, 3.393, 8.453], [10.484, 6.668, 3.117], [0.681, 2.481, 5.541], [8.222, 0.033, 3.958], [5.005, 2.405, 4.901], [5.963, 2.029, 0.914], [5.509, 9.409, 8.344], [0.042, 3.622, 0.289], [6.987, 1.318, 7.037], [3.746, 8.086, 6.78], [3.039, 4.121, 9.952], [9.776, 9.552, 1.787], [8.979, 1.292, 1.102], [2.357, 6.79, 4.209], [1.407, 1.104, 10.028], [8.207, 8.292, 8.548], [6.818, 9.443, 5.814], [0.228, 1.486, 2.667], [7.048, 9.51, 1.275], [5.016, 1.882, 8.872], [5.317, 7.713, 4.1], [4.493, 5.32, 8.319], [8.109, 3.655, 1.52], [5.704, 4.368, 3.326], [5.831, 7.169, 10.186], [3.291, 9.448, 4.105], [9.526, 7.607, 6.01], [2.951, 6.993, 9.709], [4.607, 10.504, 0.08], [2.078, 9.835, 1.481], [9.303, 10.317, 6.574], [5.331, 4.478, 0.225], [9.988, 9.641, 9.731], [4.397, 0.308, 6.23], [0.95, 8.361, 7.241], [8.028, 7.741, 3.518], [2.03, 5.948, 7.165], [4.442, 5.32, 5.529], [3.244, 2.923, 7.007], [10.627, 3.89, 3.353], [7.775, 5.363, 4.692], [6.333, 3.717, 6.772], [9.335, 3.689, 7.236], [8.093, 3.317, 9.45], [0.411, 10.001, 4.312], [8.678, 7.349, 0.421], [2.263, 9.394, 9.544], [10.215, 6.193, 8.652], [10.663, 5.402, 5.419], [2.439, 4.068, 3.698], [3.491, 7.354, 1.535]]}}, "structure_relaxed_by_dft": {"cubic_cell_side_angstrom": 10.707, "positions_angstrom": {"Ga": [[9.763, 7.684, 9.632], [4.529, 2.843, 10.507], [9.873, 3.602, 5.457], [8.247, 8.703, 6.748], [3.693, 7.859, 3.256], [9.882, 2.958, 1.802], [2.231, 8.082, 0.432], [0.154, 6.549, 6.974], [5.775, 0.23, 1.457], [6.429, 7.806, 8.627], [9.966, 7.709, 1.731], [5.697, 5.41, 6.927], [4.276, 0.63, 4.396], [7.762, 2.892, 7.701], [5.016, 2.082, 6.885], [1.912, 10.287, 3.258], [1.62, 2.945, 10.399], [2.8, 0.315, 0.273], [7.688, 2.248, 0.163], [6.485, 4.466, 1.638], [2.588, 8.079, 8.243], [5.75, 0.234, 9.285], [1.053, 5.438, 3.769], [4.362, 5.871, 10.122], [5.107, 9.336, 6.486], [4.164, 3.942, 4.263], [0.75, 10.422, 9.048], [0.309, 9.785, 6.15], [8.746, 10.286, 0.331], [9.178, 6.596, 4.488], [6.578, 6.432, 3.758], [9.777, 0.113, 3.096], [2.792, 4.447, 8.094], [8.073, 0.716, 5.639], [3.163, 6.594, 5.825], [1.537, 2.145, 7.117], [1.328, 2.525, 3.772], [6.911, 7.686, 0.877]], "Mg": [[9.967, 4.194, 9.104], [6.9, 3.52, 4.721], [6.881, 9.298, 3.745]], "O": [[6.463, 6.294, 1.917], [8.488, 2.458, 4.957], [7.447, 0.485, 9.931], [0.488, 7.493, 0.336], [6.492, 7.02, 6.977], [1.152, 0.337, 7.324], [3.1, 2.117, 0.776], [2.677, 1.236, 3.694], [5.517, 10.696, 3.221], [1.105, 3.39, 8.45], [10.49, 6.656, 3.111], [0.685, 2.477, 5.529], [8.203, 0.033, 3.935], [5.019, 2.399, 4.895], [5.959, 2.037, 0.931], [5.503, 9.406, 8.322], [0.038, 3.633, 0.293], [6.956, 1.308, 7.052], [3.747, 8.078, 6.773], [3.045, 4.144, 9.949], [9.772, 9.537, 1.781], [8.969, 1.284, 1.127], [2.358, 6.79, 4.205], [1.355, 1.108, 10.038], [8.197, 8.277, 8.555], [6.825, 9.47, 5.79], [0.25, 1.478, 2.646], [7.04, 9.502, 1.283], [4.999, 1.892, 8.87], [5.327, 7.727, 4.109], [4.496, 5.35, 8.291], [8.113, 3.663, 1.527], [5.708, 4.361, 3.327], [5.8, 7.169, 10.179], [3.286, 9.445, 4.129], [9.54, 7.618, 6.003], [2.932, 6.994, 9.697], [4.606, 10.494, 0.074], [2.086, 9.807, 1.485], [9.284, 10.304, 6.588], [5.346, 4.475, 0.206], [9.973, 9.628, 9.716], [4.376, 0.314, 6.244], [0.949, 8.357, 7.266], [8.036, 7.723, 3.512], [2.022, 5.93, 7.151], [4.452, 5.32, 5.513], [3.251, 2.933, 6.989], [10.6, 3.882, 3.363], [7.775, 5.344, 4.713], [6.333, 3.716, 6.765], [9.339, 3.688, 7.229], [8.092, 3.314, 9.447], [0.401, 9.992, 4.308], [8.658, 7.333, 0.42], [2.276, 9.424, 9.547], [10.196, 6.17, 8.645], [10.656, 5.4, 5.412], [2.441, 4.072, 3.68], [3.497, 7.33, 1.544]]}}, "run_times": ["melt and quench on the learned potential PET-MAD-S 1.6 (with VASP's single points, to correct its pressure), 6 runs (98 to 103 atoms): 1,636 to 3,264 s each on 16 vCPUs (AMD EPYC, Intel Xeon).", "r²SCAN+rVV10 relaxation in VASP, 6 runs (98 to 103 atoms): 701 to 1,949 s each on 16 vCPUs (AMD EPYC, Intel Xeon).", "r²SCAN response to a field in VASP, 4 runs (98 to 103 atoms): 1,533 to 2,709 s each on 16 vCPUs (AMD EPYC, Intel Xeon).", "r²SCAN+rVV10 force constants in VASP, 4 runs (98 to 103 atoms): 1,010 to 1,537 s each on 16 vCPUs (AMD EPYC, Intel Xeon).", "r²SCAN+rVV10 elastic constants in VASP, 6 runs (98 to 103 atoms): 1,633 to 3,068 s each on 16 vCPUs (AMD EPYC, Intel Xeon).", "HSE06 levels in VASP, 4 runs (98 to 103 atoms): 323 to 637 s each on 16 vCPUs (AMD EPYC, Intel Xeon).", "r²SCAN optical spectrum in VASP, 4 runs (98 to 103 atoms): 1,470 to 1,870 s each on 16 vCPUs (AMD EPYC, Intel Xeon)."]}